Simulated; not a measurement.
{"formula": "TiFeAl", "space_group": "Cmcm", "property": "plasma frequency and Fermi velocity", "method": {"name": "r²SCAN", "program": "The DFT code and BoltzTraP2 26.3.1", "known_error": "In our tests on 28 metals, its plasma frequencies missed the measured ones by 13% in the median and were mostly too high, most of all in the magnets Fe and FeSn, at 1.7 and 2.6 times the measured."}, "notes": ["BoltzTraP2 interpolated the bands from 978 irreducible k-points. The sums over the Fermi surface are at 300 K, without spin–orbit coupling. The plasma frequency is Drude's, unscreened. All electrons are taken to have one mean free path λ, which isn't calculated. Correlations that make electrons heavier are left out.", "These are the figures of the magnetic order that is given, and can change much with that order.", "The remaining notes are on the crystal's structure and ground state.", "r²SCAN puts the magnetic metals Cr, Fe and Co too low in energy beside many of their compounds, so one that has been made can seem unstable, most of all where that element is among its competing phases.", "r²SCAN can give a metal moments that are too large, or that the real one lacks, and can choose the wrong order."], "caution": "The crystal's structure or ground state is in some doubt; see the notes after the results.", "structure": {"cell": {"a": 4.178, "b": 9.861, "c": 4.163}, "sites": [["Ti", "4c", 0, 0.1023, 0.25], ["Fe", "4c", 0, 0.7583, 0.25], ["Al", "4c", 0, 0.4018, 0.25]], "relaxed_in": "r²SCAN", "starting_structure": "a calculated one from the Alexandria database"}, "values": {"plasma_frequency_eV": 3.76, "rms_fermi_velocity_1e5_m_per_s": 3.52, "resistivity_times_mean_free_path_1e-16_ohm_m2": 13.4, "lowest_plasma_frequency_eV": 3.4, "highest_plasma_frequency_eV": 4.13, "resistivity_times_mean_free_path_along_best_axis_1e-16_ohm_m2": 10.8, "resistivity_times_mean_free_path_along_worst_axis_1e-16_ohm_m2": 17.2, "spin_polarisation_of_current_percent": 52}, "ground_state": {"method": "r²SCAN", "program": "dft", "energy_above_hull_meV_per_atom": 42, "magnetic_order": "ferrimagnetic", "kind_of_order_is_decided_in_this_method": false}, "notes_on_the_results": {"notes": ["The plasma frequency is 4.13 eV along c, 3.73 along a and 3.40 along b, with a root mean square of 3.76.", "The resistivity times λ is 10.8 × 10⁻¹⁶ Ω m² along c, 13.5 along a and 17.2 along b, with a harmonic mean of 13.4.", "The mean plasma frequency is 3.28 eV for the majority spin and 1.85 eV for the minority spin, which add in squares. In these sums the two spins have 0.34 and 0.28 states per eV and atom, with root-mean-square velocities of 4.13 and 2.58 × 10⁵ m/s. With one relaxation time, the current's spin polarisation is 52%, in favour of the majority spin.", "The remaining notes are on the crystal's structure and ground state.", "Another structure of this formula, one from the Materials Project in space group Amm2, lies 18 meV per atom below the crystal.", "The magnetic order is undecided, since the lowest states are too close to rank with confidence."]}, "run_times": {"this_property": ["r²SCAN single point with band energies, 5 runs (6 atoms, 1,120 k-points, spin-polarised): from 8 s (bands at 150 k-points) to 20 s (bands at 978 k-points) on 16 vCPUs (AMD EPYC), summing to 70 s.", "BoltzTraP2, band interpolation and Boltzmann transport, 3 runs (6 atoms, 10 bands): from 7 s (150 irreducible k-points) to 11 s (978 irreducible k-points) on 4 vCPUs (AMD EPYC), summing to 26 s.", "Together these used 20 vCPU-minutes."]}}